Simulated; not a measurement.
{"formula": "V4Re", "space_group": "R-3m", "property": "Bader charges", "method": {"name": "r²SCAN, with Bader's analysis of the density", "program": "our DFT code", "known_error": "In our tests on over 100 crystals, our DFT code's and VASP's mean charges of an element differed by 0.01 e in the median, and by about 0.3 e at most, in perchlorates, where our DFT code's match a calculation with all the electrons."}, "notes": ["Sites are numbered by element in the order of the structure's list, and are given only where an element's atoms differ by 0.05 e or more.", "A Bader charge is not an oxidation state: in a salt it's usually smaller, and in an alloy it also counts how the atoms share the space.", "Our own script averages the atoms' charges, and gives any maximum of the density on a bond between two like atoms of a non-metal or metalloid to those atoms.", "Electrons between the atoms, as in an electride, count as an atom's unless the density has a maximum there.", "The values leave out spin–orbit coupling."], "structure": {"cell": {"a": 4.206, "c": 13.153}, "sites": [["V", "6c", 0, 0, 0.1965], ["V", "6c", 0, 0, 0.3995], ["Re", "3a", 0, 0, 0]], "relaxed_in": "r²SCAN", "starting_structure": "a calculated one from the Alexandria database"}, "values": {"mean_charges_e": {"V": 0.5, "Re": -1.99}, "charges_of_unlike_sites_e": {"V1": 0.44, "V2": 0.55}, "mean_basin_volumes_Å3": {"V": 11.3, "Re": 21.9}}, "ground_state": {"method": "r²SCAN", "program": "our DFT code", "energy_above_hull_meV_per_atom": 0, "magnetic_order": "none"}, "run_times": {"this_property": ["Our DFT code, r²SCAN single point with Bader charges (5 atoms, 1,600 k-points): 22 s on 4 vCPUs (Intel Xeon)."]}}